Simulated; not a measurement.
{"formula": "C9H7FeO4", "space_group": "P-1", "property": "electric field gradients and quadrupole couplings", "method": {"name": "r²SCAN+rVV10", "program": "dft", "known_error": "In our tests on 74 crystals, 83 quadrupole couplings of various elements lay typically 10% from the measured ones, and within 25% four times in five, though small ones can be far off."}, "notes": ["The gradients are for atoms at rest. Vzz is the tensor's principal value of largest size. A coupling is the size of eQVzz/h, for the isotope's tabulated quadrupole moment Q (Stone, IAEA, INDC(NDS)-0833, 2021). A site's number counts its element's sites in the structure's order.", "Our tests had no ²H. Where water or a CH₃, NH₃ or NH₄ group turns, a measured coupling is an average, and can be far smaller.", "The remaining notes are on the crystal's structure and ground state.", "In a crystal of molecules, the gap in r²SCAN+rVV10 was typically 35 to 45% narrower than by G₀W₀ in our tests."], "caution": "Some of these results are doubtful; see the notes after them.", "values": {"sites": {"Fe": {"Vzz_1e21_V_per_m2": 8.92, "asymmetry": 0.93}, "H1": {"Vzz_1e21_V_per_m2": 2.94, "asymmetry": 0.02, "isotope": "2H", "quadrupole_coupling_size_MHz": 0.203, "highest_NQR_line_MHz": 0.153}, "H2": {"Vzz_1e21_V_per_m2": 2.97, "asymmetry": 0.04, "isotope": "2H", "quadrupole_coupling_size_MHz": 0.205, "highest_NQR_line_MHz": 0.156}, "H3": {"Vzz_1e21_V_per_m2": 2.86, "asymmetry": 0.04, "isotope": "2H", "quadrupole_coupling_size_MHz": 0.198, "highest_NQR_line_MHz": 0.15}, "H4": {"Vzz_1e21_V_per_m2": 2.75, "asymmetry": 0.1, "isotope": "2H", "quadrupole_coupling_size_MHz": 0.19, "highest_NQR_line_MHz": 0.147}, "H5": {"Vzz_1e21_V_per_m2": 2.75, "asymmetry": 0.1, "isotope": "2H", "quadrupole_coupling_size_MHz": 0.19, "highest_NQR_line_MHz": 0.147}, "H6": {"Vzz_1e21_V_per_m2": 2.74, "asymmetry": 0.09, "isotope": "2H", "quadrupole_coupling_size_MHz": 0.189, "highest_NQR_line_MHz": 0.146}, "H7": {"Vzz_1e21_V_per_m2": 2.85, "asymmetry": 0.03, "isotope": "2H", "quadrupole_coupling_size_MHz": 0.197, "highest_NQR_line_MHz": 0.149}, "C1": {"Vzz_1e21_V_per_m2": 3.03, "asymmetry": 0.39}, "C2": {"Vzz_1e21_V_per_m2": 2.6, "asymmetry": 0.32}, "C3": {"Vzz_1e21_V_per_m2": 2.86, "asymmetry": 0.28}, "C4": {"Vzz_1e21_V_per_m2": -4.51, "asymmetry": 0.96}, "C5": {"Vzz_1e21_V_per_m2": -6.39, "asymmetry": 0.15}, "C6": {"Vzz_1e21_V_per_m2": 1.56, "asymmetry": 0.27}, "C7": {"Vzz_1e21_V_per_m2": 4.94, "asymmetry": 0.04}, "C8": {"Vzz_1e21_V_per_m2": 3.05, "asymmetry": 0.33}, "C9": {"Vzz_1e21_V_per_m2": -3.17, "asymmetry": 0.91}, "O1": {"Vzz_1e21_V_per_m2": 15.5, "asymmetry": 0.46, "Vzz_axis": "at 35° to its shortest bond (to C)", "isotope": "17O", "quadrupole_coupling_size_MHz": 9.62, "highest_NQR_line_MHz": 2.78}, "O2": {"Vzz_1e21_V_per_m2": -6.25, "asymmetry": 0.21, "Vzz_axis": "at 90° to its shortest bond (to C)", "isotope": "17O", "quadrupole_coupling_size_MHz": 3.87, "highest_NQR_line_MHz": 1.15}, "O3": {"Vzz_1e21_V_per_m2": 1.3, "asymmetry": 0.46, "Vzz_axis": "at 87° to its shortest bond (to C)", "isotope": "17O", "quadrupole_coupling_size_MHz": 0.804, "highest_NQR_line_MHz": 0.232}, "O4": {"Vzz_1e21_V_per_m2": -14.7, "asymmetry": 0.04, "Vzz_axis": "at 89° to its shortest bond (to C)", "isotope": "17O", "quadrupole_coupling_size_MHz": 9.07, "highest_NQR_line_MHz": 2.72}}}, "structure": {"cell": {"a": 6.449, "b": 6.648, "c": 9.909, "alpha": 88.9, "beta": 87.16, "gamma": 74.06}, "sites": [["Fe", "2i", 0.0013, 0.4863, 0.3743], ["H", "2i", 0.1071, 0.4787, 0.8954], ["H", "2i", 0.178, 0.8014, 0.7539], ["H", "2i", 0.1693, 0.0342, 0.3948], ["H", "2i", 0.1719, 0.0232, 0.9816], ["H", "2i", 0.3845, 0.9538, 0.0977], ["H", "2i", 0.411, 0.8169, 0.942], ["H", "2i", 0.4512, 0.2607, 0.3473], ["C", "2i", 0.0038, 0.4215, 0.1715], ["C", "2i", 0.033, 0.7506, 0.7545], ["C", "2i", 0.1489, 0.1644, 0.3251], ["C", "2i", 0.1669, 0.6027, 0.4873], ["C", "2i", 0.1893, 0.2756, 0.6485], ["C", "2i", 0.2129, 0.4402, 0.2028], ["C", "2i", 0.2983, 0.8962, 0.0223], ["C", "2i", 0.3, 0.2815, 0.2992], ["C", "2i", 0.3247, 0.5899, 0.1476], ["O", "2i", 0.1918, 0.752, 0.0847], ["O", "2i", 0.3013, 0.6926, 0.4759], ["O", "2i", 0.3112, 0.1162, 0.6679], ["O", "2i", 0.4831, 0.4321, 0.8446]], "relaxed_in": "r²SCAN+rVV10", "starting_structure": "a measured one from the Crystallography Open Database"}, "ground_state": {"method": "r²SCAN+rVV10", "program": "dft", "energy_above_hull_meV_per_atom": 270, "magnetic_order": "none"}, "notes_on_the_results": {"notes": ["By Löwdin's projections, O1's p orbital along the axis of Vzz holds 1.27 electrons, and the two across it 1.71 each on average; O2's p orbital along the axis of Vzz holds 1.62 electrons, and the two across it 1.51 each on average; O4's p orbital along the axis of Vzz holds 1.81 electrons, and the two across it 1.48 each on average. These counts move charge from anions to cations, so they compare only between sites with like neighbours, and to about 0.03 electron. In our tests such counts followed large changes of a gradient, but not always those of about 10%.", "Where the asymmetry is near 1, Vzz's sign and axis say little."]}, "run_times": {"this_property": ["r²SCAN+rVV10 single point with electric field gradients (42 atoms, 100 k-points): 26 s on 16 vCPUs (AMD EPYC).", "r²SCAN+rVV10 single point (42 atoms, 100 k-points): 26 s on 16 vCPUs (AMD EPYC).", "Together these used 14 vCPU-minutes."]}}